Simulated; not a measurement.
{"film": "amorphous Ge₂As₃Se₅", "guest": "Ni", "method": "Plane-wave PAW DFT in our DFT code, at Γ, in fixed periodic cells with one added atom of the guest. Many starts were proposed by a learned potential, and r²SCAN found every structure here, with a cutoff of 330 eV, coarse grids and a held total spin. Energies are single points at those structures, with a free spin and the program's search for lower electronic states, in r²SCAN, r²SCAN+rVV10 and PBEsol at 570 eV, and in HSE06 and DD-PBE0 at 510 eV. (The cutoffs are smooth, and the program's warnings quote their upper ends, 10% higher.) Another method may prefer another site, spin or path than r²SCAN's. DD-PBE0 is PBE0 with 1/ε∞ of exact exchange, here 0.14. A full shell with a wide gap was tested for a magnetic state only in r²SCAN. There is no spin–orbit coupling, and no thermal or zero-point term. A cell's highest filled and lowest empty Kohn–Sham levels are given where they lie at the guest, shifted for its images, which can put them outside the gap.", "cells": "The film is modelled by 6 periodic cells, with no surface, which were chosen from 10 for a low energy and a wide gap. First a learned NEP potential quenched them from the melt at a median rate of about 0.5 K/ps under 0.3 GPa, and the learned PET-MAD-S 1.6 annealed those. r²SCAN, in an earlier build of our DFT code, then aged each by keeping whichever of over 100 local disturbances lowered it, and r²SCAN+rVV10 relaxed it to zero stress. This record uses 2 of them.", "check_against_measurements": "We found no measured energy of solution or charge level to check these against. In As₂Se₃, cells with Cu, Ag or Au are stablest at −1 at mid-gap, while tracers of all three drift as about +1 in the real glass. In HSE06, +1 lies under 0.1 eV higher (4% of the gap or less). The guest's Bader charge is nearly the same at both, so the glass holds the two further electrons. Ten ions' bonds in silica, two silicate glasses and As₂Se₃ were a mean of 3.7% from those in X-ray absorption, and mostly too long, which missed our mark of 3%. The measured ions have compensating charges nearby, which these lack, and six are in a glass of another composition.", "known_errors": "Cells scatter by a median 0.14 eV, and in 10 trials another seed's first search moved the stablest energy by a mean of 0.15 eV (each about 6% of a typical one), and at worst by 0.65 eV. In cells four times as large, 9 energies at charge +1 moved by a mean of 0.02 eV (about 1%), 16 at +2 by 0.10 eV (2%), and 10 at higher charges by 0.25 eV (5%), and at worst by 0.53 eV. About a tenth of charged sites have a potential that is centred away from the guest, and can be further off. VASP's r²SCAN, at the same structures, differed from 21 energies of solution by a mean of 0.04 eV (1.5%). A search twice as hard found a site over 0.1 eV lower for 16 of 81 charges, and ended that much higher for 3. Real films have rarer and deeper sites, and other defects, than a few small cells do, and their density may differ.", "film_alone": {"atoms_in_a_cell": {"As": 30, "Ge": 20, "Se": 50}, "density_g_per_cm3": 4.48, "r²SCAN_permittivity_at_Γ_as_a_median_of_three_cells": {"static": 9.21, "optical": 6.99}, "gap_at_Γ_eV": {"r²SCAN": 1.32, "r²SCAN+rVV10": 1.31, "PBEsol": 1.06, "HSE06": 1.78, "DD-PBE0": 1.85}, "flaws_summed_over_these_cells": {"As with 4 bonds": 1, "Ge with 3 bonds": 2, "Ge with 2 bonds": 2, "Se with 3 bonds": 3, "Se with 1 bonds": 2}}, "definitions": "An energy of solution is that of moving one atom from its own crystal (ferromagnetic fcc Ni, relaxed in each semilocal method on a dense mesh), or from the vacuum, to the lowest site found in a cell. Any electrons go to or from the middle of that method's gap. A real contact sets another Fermi level, and each eV higher adds the charge × 1 eV, so a negative energy needn't mean that the metal dissolves. A charge is the whole cell's, and needn't be the guest's oxidation state. Its images are corrected by Kumagai and Oba's scheme. Charges from −1 to +3 were tried. A learned potential relaxed over 100 starts in a cell, in its voids and its bonds, and at each charge r²SCAN relaxed the lowest few and some others. The guest replaces no atom, so a slow reaction with the film could end lower. A charge has values only if r²SCAN leaves no loose electron, hole or spin in the film in at least half of the cells, though the film's own bonds may take up or give a pair of electrons. A level under 0 or over the gap lies in a band. Two of the film's atoms count as bonded up to 0.33 Å over their covalent radii's sum, unless both are Si, Ge, B or P and they share two or more N, O or C neighbours. A bond is listed as broken or made only if their distance also changes by over 0.5 Å, and a metal's contacts with metals, Si or Ge aren't listed.", "stablest_charge_at_mid-gap": {"r²SCAN": "0", "r²SCAN+rVV10": "0", "PBEsol": "0", "HSE06": "0", "DD-PBE0": "0"}, "its_mean_energy_of_solution_eV": {"from_its_crystal": {"r²SCAN": -0.06, "r²SCAN+rVV10": -0.07, "PBEsol": -0.12}, "from_the_free_atom": {"r²SCAN": -4.65, "r²SCAN+rVV10": -4.91, "PBEsol": -5.57, "HSE06": -3.59, "DD-PBE0": -4.08}}, "references'_moments_μB": {"the_free_atom": 2.0, "an_atom_of_its_crystal": {"r²SCAN": 0.7, "r²SCAN+rVV10": 0.7, "PBEsol": 0.6}}, "mean_charge_levels_over_the_valence_edge_eV": {"r²SCAN": {"+3/+2": -0.55, "+2/+1": 0.18, "+1/0": 0.39, "0/−1": 1.11}, "r²SCAN+rVV10": {"+3/+2": -0.56, "+2/+1": 0.17, "+1/0": 0.4, "0/−1": 1.09}, "PBEsol": {"+3/+2": -0.36, "+2/+1": -0.18, "+1/0": 0.25, "0/−1": 1.03}, "HSE06": {"+3/+2": -0.51, "+2/+1": 0.56, "+1/0": 0.85, "0/−1": 1.4}, "DD-PBE0": {"+3/+2": -0.33, "+2/+1": 0.42, "+1/0": 0.69, "0/−1": 1.42}}, "methods_agree_on": {"the_stablest_charge": true, "the_sign_from_its_crystal": true, "the_sign_from_the_free_atom": true}, "by_charge": {"−1": {"mean_from_its_crystal_eV": {"r²SCAN": 0.39, "r²SCAN+rVV10": 0.37, "PBEsol": 0.38}, "mean_from_the_free_atom_eV": {"r²SCAN": -4.2, "r²SCAN+rVV10": -4.48, "PBEsol": -5.08, "HSE06": -3.08, "DD-PBE0": -3.58}, "r²SCAN_lowest_sites": {"cell 1": {"from_its_crystal_eV": 0.42, "charge_correction_in_that_eV": 0.09, "film's_bonds_changed": {"broken": {"As–Se": 1, "Ge–Se": 1}, "made": {"As–Se": 1, "Ge–Se": 1}}, "neighbours_Å": "Se 2.29, Se 2.30, As 2.30, Se 2.45", "guest's_Bader_charge_e": 0.33, "cell's_moment_μB": 1.0, "atoms_within_3.6_Å_of_the_guest_xyz": "Se 1.94 -0.66 1.03; Se -1.97 0.64 -0.99; As 0.05 1.84 1.39; Se -0.51 -2.31 -0.63; As 0.68 -2.71 1.42; As 0.98 0.34 3.14; Ge -2.23 1.38 2.13; Se -2.65 -0.96 1.87"}, "cell 2": {"from_its_crystal_eV": 0.37, "charge_correction_in_that_eV": 0.17, "film's_bonds_changed": {"broken": {"As–Se": 2}}, "neighbours_Å": "Se 2.28, As 2.33, Se 2.37, As 2.39, Se 2.52", "guest's_Bader_charge_e": 0.33, "cell's_moment_μB": 1.0, "guest's_Hirshfeld_moment_μB": 0.48, "highest_filled_level": {"over_the_film's_valence_edge_eV": 0.63, "share_on_the_guest": 0.2}, "lowest_empty_level": {"over_the_film's_valence_edge_eV": 1.37, "share_on_the_guest": 0.27}, "atoms_within_3.6_Å_of_the_guest_xyz": "Se -1.01 2.03 0.25; As 0.29 0.19 2.30; Se 1.16 -1.98 0.57; As -1.67 -1.27 -1.14; Se 0.28 -0.64 -2.43; Se 2.38 2.36 0.87; Se -1.33 -1.52 2.87"}}}, "0": {"mean_from_its_crystal_eV": {"r²SCAN": -0.06, "r²SCAN+rVV10": -0.07, "PBEsol": -0.12}, "mean_from_the_free_atom_eV": {"r²SCAN": -4.65, "r²SCAN+rVV10": -4.91, "PBEsol": -5.57, "HSE06": -3.59, "DD-PBE0": -4.08}, "r²SCAN_lowest_sites": {"cell 1": {"from_its_crystal_eV": -0.03, "film's_bonds_changed": {"broken": {"As–Se": 1, "Ge–Se": 1}, "made": {"As–Se": 1, "Ge–Se": 1}}, "neighbours_Å": "Se 2.29, Se 2.29, As 2.30, Se 2.45", "guest's_Bader_charge_e": 0.34, "cell's_moment_μB": 0, "highest_filled_level": {"over_the_film's_valence_edge_eV": 0.04, "share_on_the_guest": 0.25}, "atoms_within_3.6_Å_of_the_guest_xyz": "Se 1.93 -0.67 1.04; Se -1.97 0.64 -0.98; As 0.04 1.84 1.39; Se -0.53 -2.30 -0.64; As 0.66 -2.72 1.42; As 0.97 0.34 3.15; Ge -2.24 1.36 2.13; Se -2.65 -0.98 1.87"}, "cell 2": {"from_its_crystal_eV": -0.09, "film's_bonds_changed": {"broken": {"As–As": 1, "As–Se": 1}, "made": {"As–Se": 1}}, "neighbours_Å": "As 2.33, As 2.34, Se 2.34, As 2.35, Se 2.39, Se 2.44", "guest's_Bader_charge_e": 0.19, "cell's_moment_μB": 0, "highest_filled_level": {"over_the_film's_valence_edge_eV": 0.06, "share_on_the_guest": 0.19}, "atoms_within_3.6_Å_of_the_guest_xyz": "As 0.43 2.08 0.94; As -1.77 -1.44 -0.53; Se 0.54 -2.28 -0.05; As 0.25 -1.14 2.05; Se -1.99 1.17 -0.63; Se 1.49 1.57 -1.14"}}}, "+1": {"mean_from_its_crystal_eV": {"r²SCAN": 0.2, "r²SCAN+rVV10": 0.19, "PBEsol": 0.17}, "mean_from_the_free_atom_eV": {"r²SCAN": -4.39, "r²SCAN+rVV10": -4.66, "PBEsol": -5.29, "HSE06": -3.54, "DD-PBE0": -3.85}, "r²SCAN_lowest_sites": {"cell 1": {"from_its_crystal_eV": 0.33, "charge_correction_in_that_eV": 0.13, "film's_bonds_changed": {"broken": {"As–Se": 1}}, "neighbours_Å": "Se 2.29, Se 2.32, As 2.34, Se 2.44", "guest's_Bader_charge_e": 0.4, "cell's_moment_μB": 1.0, "guest's_Hirshfeld_moment_μB": 0.78, "lowest_empty_level": {"over_the_film's_valence_edge_eV": 0.56, "share_on_the_guest": 0.49}, "atoms_within_3.6_Å_of_the_guest_xyz": "Se 1.24 -1.91 -0.28; Se -0.40 2.23 -0.49; As -1.68 -0.88 -1.37; Se -0.35 -0.31 2.40; Ge 0.29 -2.56 1.76; As 1.81 2.59 0.14; As 3.08 0.96 -1.28; As 2.04 0.12 2.89"}, "cell 2": {"from_its_crystal_eV": 0.08, "charge_correction_in_that_eV": 0.15, "film's_bonds_changed": "none", "neighbours_Å": "As 2.36, Se 2.40, Se 2.43, Se 2.51, Se 2.52, Ge 2.88", "guest's_Bader_charge_e": 0.42, "cell's_moment_μB": 1.0, "guest's_Hirshfeld_moment_μB": 0.79, "highest_filled_level": {"over_the_film's_valence_edge_eV": -0.05, "share_on_the_guest": 0.4}, "atoms_within_3.6_Å_of_the_guest_xyz": "As -1.41 -0.61 -1.79; Se -0.56 2.18 0.84; Se 1.24 -2.09 -0.06; Se 1.53 1.17 -1.61; Se -1.47 -1.31 1.58; Ge 1.56 1.38 1.99"}}}, "+2": {"mean_from_its_crystal_eV": {"r²SCAN": 0.68, "r²SCAN+rVV10": 0.67, "PBEsol": 0.88}, "mean_from_the_free_atom_eV": {"r²SCAN": -3.91, "r²SCAN+rVV10": -4.18, "PBEsol": -4.58, "HSE06": -3.21, "DD-PBE0": -3.35}, "r²SCAN_lowest_sites": {"cell 1": {"from_its_crystal_eV": 0.6, "charge_correction_in_that_eV": 0.44, "film's_bonds_changed": {"broken": {"As–Se": 1, "Ge–Se": 1}, "made": {"As–Se": 1, "Ge–Se": 1}}, "neighbours_Å": "Se 2.46, Ge 2.48, Se 2.56, Se 2.59, Se 2.59, Se 2.74", "guest's_Bader_charge_e": 0.6, "cell's_moment_μB": 2.0, "guest's_Hirshfeld_moment_μB": 1.27, "lowest_empty_level": {"over_the_film's_valence_edge_eV": 0.36, "share_on_the_guest": 0.51}, "atoms_within_3.6_Å_of_the_guest_xyz": "Se -2.17 -1.07 0.44; Ge 1.89 1.57 0.32; Se -0.52 0.69 2.41; Se 0.80 -0.91 -2.29; Se -1.19 1.98 -1.18; Se 1.47 -2.17 0.80; Ge -0.21 1.05 -3.20; Ge -1.22 -1.69 2.72"}, "cell 2": {"from_its_crystal_eV": 0.77, "charge_correction_in_that_eV": 0.55, "film's_bonds_changed": "none", "neighbours_Å": "Se 2.40, As 2.40, Se 2.48, Se 2.54, Se 2.56, Ge 2.90", "guest's_Bader_charge_e": 0.57, "cell's_moment_μB": 2.0, "guest's_Hirshfeld_moment_μB": 1.19, "lowest_empty_level": {"over_the_film's_valence_edge_eV": -0.18, "share_on_the_guest": 0.44}, "atoms_within_3.6_Å_of_the_guest_xyz": "Se -0.61 2.20 0.73; As -1.41 -0.60 -1.84; Se 1.23 -2.15 -0.11; Se -1.52 -1.35 1.54; Se 1.56 1.18 -1.66; Ge 1.61 1.47 1.91"}}}, "+3": {"mean_from_its_crystal_eV": {"r²SCAN": 1.9, "r²SCAN+rVV10": 1.88, "PBEsol": 1.77}, "mean_from_the_free_atom_eV": {"r²SCAN": -2.69, "r²SCAN+rVV10": -2.97, "PBEsol": -3.69, "HSE06": -1.82, "DD-PBE0": -2.1}, "r²SCAN_lowest_sites": {"cell 1": {"from_its_crystal_eV": 1.74, "charge_correction_in_that_eV": 1.03, "film's_bonds_changed": {"broken": {"As–Se": 1, "Ge–Se": 1}, "made": {"As–Se": 1, "Ge–Se": 1}}, "neighbours_Å": "Se 2.43, Ge 2.44, Se 2.45, Se 2.50, Se 2.57, Se 2.80", "guest's_Bader_charge_e": 0.52, "cell's_moment_μB": 1.0, "guest's_Hirshfeld_moment_μB": 0.91, "lowest_empty_level": {"over_the_film's_valence_edge_eV": -0.55, "share_on_the_guest": 0.16}, "atoms_within_3.6_Å_of_the_guest_xyz": "Se -2.13 -1.11 0.37; Ge 1.79 1.59 0.44; Se -0.54 0.61 2.31; Se 0.90 -0.80 -2.19; Se -1.17 1.97 -1.17; Se 1.43 -2.27 0.80; Ge -0.16 1.09 -3.22; Ge -1.23 -1.78 2.68"}, "cell 2": {"from_its_crystal_eV": 2.05, "charge_correction_in_that_eV": 1.18, "film's_bonds_changed": {"broken": {"As–As": 1, "Ge–Se": 1}, "made": {"As–Se": 1, "As–Ge": 1, "Ge–Se": 1}}, "neighbours_Å": "Se 2.27, As 2.32, Se 2.45, Se 2.54, Se 2.64", "guest's_Bader_charge_e": 0.51, "cell's_moment_μB": 1.0, "guest's_Hirshfeld_moment_μB": 1.05, "atoms_within_3.6_Å_of_the_guest_xyz": "Se 0.13 1.99 1.10; As -1.32 -0.54 -1.83; Se 1.18 -2.14 0.02; Se -1.49 -1.23 1.64; Se 1.63 1.28 -1.63"}}}}, "doubts": ["Some of these results are doubtful; see the notes after them."], "notes_on_the_results": {"doubts": ["At charge −1 in cell 1, in r²SCAN, r²SCAN+rVV10, PBEsol, HSE06 and DD-PBE0, much of the spin lies in the film, away from the guest.", "At charge −1 in cell 1, the guest binds to or undoes a flaw of the cell's own (As with 4 bonds, Ge with 2 bonds, Se with 1 bonds), which may hold some of the charge, and may be rarer in a real film.", "At charge −1 in cell 1, the film ends 0.21 eV lower in r²SCAN once the guest is taken out again, and that gain isn't counted.", "At charge −1 in cell 2, the guest binds to or undoes a flaw of the cell's own (Se with 1 bonds), which may hold some of the charge, and may be rarer in a real film.", "At charge −1 in cell 2, the film ends 0.20 eV lower in r²SCAN once the guest is taken out again, and that gain isn't counted.", "At charge 0 in cell 1, the guest binds to or undoes a flaw of the cell's own (As with 4 bonds, Ge with 2 bonds, Se with 1 bonds), which may hold some of the charge, and may be rarer in a real film.", "At charge 0 in cell 1, the film ends 0.21 eV lower in r²SCAN once the guest is taken out again, and that gain isn't counted.", "At charge 0 in cell 2, the guest binds to or undoes a flaw of the cell's own (Se with 1 bonds, Se with 3 bonds), which may hold some of the charge, and may be rarer in a real film.", "At charge 0 in cell 2, the film ends 0.20 eV lower in r²SCAN once the guest is taken out again, and that gain isn't counted.", "At charge +1 in cell 1, the guest binds to or undoes a flaw of the cell's own (Ge with 2 bonds, Se with 1 bonds), which may hold some of the charge, and may be rarer in a real film.", "At charge +1 in cell 2, the guest binds to or undoes a flaw of the cell's own (Ge with 3 bonds, Se with 3 bonds), which may hold some of the charge, and may be rarer in a real film.", "At charge +2 in cell 1, the guest binds to or undoes a flaw of the cell's own (Ge with 2 bonds, Ge with 3 bonds, Se with 3 bonds), which may hold some of the charge, and may be rarer in a real film.", "At charge +2 in cell 2, the guest binds to or undoes a flaw of the cell's own (Ge with 3 bonds), which may hold some of the charge, and may be rarer in a real film.", "At charge +3 in cell 1, the guest binds to or undoes a flaw of the cell's own (Ge with 2 bonds, Ge with 3 bonds, Se with 3 bonds), which may hold some of the charge, and may be rarer in a real film.", "At charge +3 in cell 2, in r²SCAN, r²SCAN+rVV10, PBEsol, HSE06 and DD-PBE0, a hole lies in the film, or in a new bond between its anions.", "At charge +3 in cell 2, the program questions the state or energy in PBEsol (changed_orbitals).", "At charge +3 in cell 2, the guest binds to or undoes a flaw of the cell's own (Ge with 3 bonds, Se with 1 bonds, Se with 3 bonds), which may hold some of the charge, and may be rarer in a real film."]}, "run_times": ["the guest's starting places, by geometry alone, 2 runs: 7 to 8 s each on 4 vCPUs (AMD EPYC 9755).", "relaxations with a learned potential, and not DFT, 20 runs (101 atoms): 4 to 19 s each on one shared H100.", "relaxations at each charge, in r²SCAN at the searches' cutoff, in our DFT code, 2 runs (101 atoms): 370 to 393 s each on one H100.", "single points in r²SCAN, then r²SCAN+rVV10, then PBEsol, with the search for lower states, in our DFT code, 12 runs (100 to 101 atoms): 223 to 1,417 s each on 8 vCPUs (AMD EPYC, AMD EPYC 9755, Intel Xeon).", "single points in HSE06, then DD-PBE0, with the search for lower states, in our DFT code, 2 runs (100 atoms): 1,172 to 3,849 s each on 16 vCPUs (AMD EPYC, Intel Xeon).", "single points in HSE06, then DD-PBE0, with the search for lower states, in our DFT code, 10 runs (101 atoms): 45 to 140 s each on one H100.", "relaxations of the film with the guest taken out, in r²SCAN at the searches' cutoff, in our DFT code, 2 runs (100 atoms): 1,380 to 1,488 s each on 4 vCPUs (AMD EPYC 9755).", "single points in r²SCAN, with the search for lower states, in our DFT code, 2 runs (100 atoms): 370 to 380 s each on 8 vCPUs (AMD EPYC 9755).", "relaxations at each charge, in r²SCAN at the searches' cutoff, in our DFT code (101 atoms): 2,830 s on 4 vCPUs (AMD EPYC 9755).", "the free atom in r²SCAN, in our DFT code (1 atoms): 366 s on 8 vCPUs (AMD EPYC).", "the free atom in r²SCAN+rVV10, in our DFT code (1 atoms): 402 s on 8 vCPUs (AMD EPYC).", "the free atom in PBEsol, in our DFT code (1 atoms): 344 s on 8 vCPUs (AMD EPYC).", "the free atom in HSE06, in our DFT code (1 atoms): 171 s on 8 vCPUs (AMD EPYC).", "the free atom in DD-PBE0, in our DFT code (1 atoms): 94 s on 8 vCPUs (AMD EPYC 9755).", "the guest's own crystal, relaxed in r²SCAN, in our DFT code (1 atoms): 9 s on 8 vCPUs (AMD EPYC).", "the guest's own crystal, relaxed in r²SCAN+rVV10, in our DFT code (1 atoms): 8 s on 8 vCPUs (AMD EPYC).", "the guest's own crystal, relaxed in PBEsol, in our DFT code (1 atoms): 8 s on 8 vCPUs (AMD EPYC)."]}